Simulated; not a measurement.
{"material": "amorphous Nb₇₁Ga₁₉Ta₁₀ oxide", "family": "optical oxide films and glasses", "design": {"base": "Nb", "second": "Ta", "second_percent": 10, "third": "Ga", "third_percent": 19, "fourth": null, "fourth_percent": 0}, "nominal_atomic_percent": {"Ga": 5.74, "Nb": 21.45, "O": 69.79, "Ta": 3.02}, "method": "One cell of this glass, which learned potentials quenched from the melt and DFT then relaxed. One cell's values scatter about the glass's. Springs kept the hot anions from pairing. So fast a quench leaves more disorder than a real glass has, and the composition may really crystallise or unmix. VASP then calculated the cells in r²SCAN+rVV10 at one k-point, without spin. A cell counts as relaxed if no force is over 0.15 eV/Å. A learned potential proposes how the ions follow a strain or a field, and directions in which it slides are pinned. That can leave one cell's modulus a fifth too high. The moduli are Voigt's averages, an upper bound. Neighbours are counted within 1.32 times the cation's usual distance to its three nearest anions, and their means are over the cations. The mean bond length averages each kind of bond's median. The formation energy is from the elements' crystals and molecules, whose runs had their own cutoff and k-meshes, with no correction. The electrons' responses are plain r²SCAN's. The spectrum is of independent electrons on a finer mesh, with the empty bands raised by HSE06's shift. Tauc's line is fitted where α is 30,000 to 200,000 per cm, and no gap is given where it ends well below the cells' lowest transitions. The index is at 633 nm, from ε∞ in a finite field, with that spectrum's dispersion.", "check_against_measurements": {"summary": "Against measurements on dense films and bulk glasses of oxides and oxynitrides, this method's mean error, and its root-mean-square error in a change, were: density 1% low and 5% (45 cases); Young's modulus 18% low and 21% (29 cases); index 1% high and 3% (34 cases); dielectric constant κ 3% low and 37% (76 cases); Tauc gap 13% low and 23% (31 cases, and 1 with no value). Over amorphous materials of all sorts, they were 1% high and 2% for 50 bond lengths, and 1% high and 13% for 53 coordination numbers. No formation energy or thermal conductivity was compared.", "properties": {"density": {"bar": "met", "least_change_taken_as_resolved": "12%"}, "Young's modulus": {"bar": "missed, with an error in a change of 21% (23% among films), against a bar of 11% and 64% for predicting no change", "least_change_taken_as_resolved": "26%"}, "refractive index": {"bar": "missed, with an error in a change of 4.1% among films, against a bar of 3.5% and 19% for predicting no change", "least_change_taken_as_resolved": "7%"}, "dielectric constant κ": {"bar": "missed, with an error in a change of 37% (45% among films), against a bar of 15% and 90% for predicting no change", "least_change_taken_as_resolved": "57%"}, "Tauc gap": {"bar": "missed, with an error in a change of 23%, against a bar of 9% and 39% for predicting no change", "least_change_taken_as_resolved": "26%"}, "mean bond length": {"bar": "missed, with an error in a change of 2.7% among films, against a bar of 2% and 22% for predicting no change", "least_change_taken_as_resolved": "4%"}, "mean coordination number": {"bar": "missed, with an error in a change of 13% (15% among films), against a bar of 10% and 69% for predicting no change", "least_change_taken_as_resolved": "17%"}}}, "atoms_in_the_cell": {"Ga": 6, "Nb": 21, "O": 69, "Ta": 3}, "density_g_per_cm3": 4.495, "youngs_modulus_gpa": 43.223, "mean_coordination": 5.367, "mean_bond_length_angstrom": 1.952, "formation_energy_ev_per_atom": -2.692, "static_dielectric_constant": 17.168, "refractive_index": 2.031, "tauc_gap_ev": 4.185, "bulk_modulus_gpa": 43.659, "shear_modulus_gpa": 16.189, "electronic_dielectric_constant": 3.936, "hse06_gap_between_levels_at_gamma_ev": 4.386, "failures": [], "structure_from_the_learned_potential": {"cubic_cell_side_angstrom": 11.5, "positions_angstrom": {"Ga": [[9.122, 3.672, 5.293], [10.076, 2.666, 8.067], [1.283, 3.272, 1.322], [3.864, 2.286, 6.208], [7.19, 0.021, 1.293], [9.784, 0.865, 4.292]], "Nb": [[10.615, 6.631, 0.573], [0.978, 9.491, 0.234], [9.453, 9.066, 2.784], [9.294, 7.079, 7.136], [4.556, 0.804, 9.005], [8.576, 5.495, 9.625], [6.069, 5.599, 5.214], [2.537, 5.765, 10.673], [11.462, 11.362, 9.12], [7.912, 1.473, 9.883], [4.368, 1.796, 0.531], [5.671, 6.954, 11.444], [6.952, 8.843, 5.801], [11.004, 6.035, 4.005], [0.72, 3.257, 4.663], [6.198, 8.705, 2.84], [6.488, 2.489, 3.766], [5.016, 4.829, 8.423], [3.958, 10.066, 0.228], [4.499, 8.579, 8.63], [10.549, 0.628, 0.642]], "O": [[5.243, 0.062, 0.939], [0.956, 5.444, 4.885], [7.206, 2.502, 11.343], [3.62, 6.742, 0.277], [2.61, 9.252, 10.51], [3.539, 0.984, 7.513], [10.861, 7.965, 3.403], [2.856, 8.386, 7.812], [11.4, 1.683, 4.108], [2.207, 2.805, 5.68], [11.344, 2.202, 1.082], [8.146, 8.395, 3.926], [8.384, 2.06, 4.59], [4.726, 3.268, 7.521], [1.514, 6.782, 9.49], [8.728, 1.225, 7.999], [4.713, 9.209, 1.884], [7.485, 6.973, 6.336], [9.875, 10.412, 8.605], [2.665, 2.106, 1.028], [3.407, 4.592, 9.535], [1.117, 10.327, 8.084], [6.746, 0.928, 2.912], [7.517, 9.767, 1.882], [10.861, 5.563, 2.024], [8.865, 9.008, 6.495], [0.04, 1.554, 8.453], [6.746, 4.704, 9.005], [1.514, 3.637, 3.068], [10.514, 3.212, 6.399], [3.59, 0.213, 10.688], [5.387, 2.776, 1.802], [9.222, 5.255, 7.779], [8.393, 4.916, 0.125], [0.034, 9.02, 10.037], [0.698, 11.404, 10.892], [1.41, 4.697, 0.19], [10.049, 0.091, 5.938], [11.233, 7.731, 7.386], [0.734, 7.657, 0.695], [6.36, 1.292, 8.774], [7.45, 0.005, 10.885], [5.182, 1.944, 4.986], [4.955, 5.736, 6.746], [9.818, 6.339, 5.358], [7.523, 3.89, 2.705], [6.001, 9.768, 4.41], [10.365, 5.854, 10.398], [5.152, 8.813, 10.783], [5.549, 5.01, 0.196], [2.388, 10.161, 1.326], [4.608, 2.411, 10.316], [4.865, 10.457, 8.833], [9.062, 3.311, 9.473], [4.725, 6.784, 9.314], [5.297, 4.432, 4.093], [5.883, 7.297, 4.344], [10.354, 4.175, 4.015], [9.858, 0.823, 10.406], [10.949, 10.231, 1.254], [5.583, 8.5, 7.153], [7.175, 6.756, 10.471], [7.059, 10.645, 6.597], [9.652, 10.726, 3.504], [7.465, 4.345, 5.513], [9.398, 7.901, 1.086], [8.857, 7.356, 8.919], [8.95, 0.775, 1.477], [6.424, 7.141, 1.642]], "Ta": [[1.014, 8.393, 8.521], [6.987, 4.023, 0.923], [8.854, 10.969, 7.123]]}}, "structure_relaxed_by_dft": {"cubic_cell_side_angstrom": 11.405, "positions_angstrom": {"Ga": [[8.991, 3.644, 5.161], [9.948, 2.82, 7.982], [1.234, 3.535, 1.319], [3.764, 2.036, 6.152], [7.221, 11.375, 1.264], [9.692, 0.841, 4.212]], "Nb": [[10.786, 6.602, 0.555], [1.141, 9.562, 0.187], [9.418, 8.934, 2.785], [9.142, 6.997, 7.109], [4.5, 0.951, 8.847], [8.435, 5.441, 9.654], [5.956, 5.492, 5.235], [2.489, 5.852, 10.486], [11.326, 11.395, 9.025], [7.905, 1.437, 9.843], [4.34, 1.895, 0.42], [5.59, 6.895, 0.224], [6.817, 8.775, 5.747], [10.891, 5.952, 4.054], [0.68, 3.191, 4.658], [6.221, 8.538, 2.8], [6.396, 2.337, 3.699], [4.827, 4.594, 8.492], [4.197, 10.047, 11.239], [4.341, 8.469, 8.578], [10.589, 0.711, 0.69]], "O": [[5.287, 0.078, 0.724], [0.868, 5.329, 5.032], [7.176, 2.419, 11.329], [3.595, 6.705, 0.295], [2.693, 9.202, 10.187], [3.599, 0.566, 7.287], [10.802, 7.882, 3.509], [2.752, 8.387, 7.604], [11.307, 1.632, 3.981], [2.136, 2.64, 5.661], [11.298, 2.338, 1.05], [8.058, 8.249, 3.902], [8.267, 1.981, 4.574], [4.483, 2.865, 7.694], [1.429, 6.831, 9.327], [8.659, 1.327, 7.913], [4.957, 8.864, 1.449], [7.317, 6.916, 6.348], [9.713, 10.414, 8.566], [2.716, 2.53, 0.857], [3.146, 4.417, 9.533], [1.006, 10.38, 7.89], [6.683, 0.741, 2.902], [7.557, 9.603, 1.832], [10.893, 5.568, 2.052], [8.696, 8.955, 6.47], [0.017, 1.695, 8.398], [6.577, 4.62, 8.997], [1.508, 3.688, 3.095], [10.425, 3.199, 6.261], [3.496, 0.49, 10.519], [5.383, 2.661, 1.852], [9.182, 5.178, 7.796], [8.335, 4.837, 0.186], [0.085, 9.098, 9.948], [0.776, 0.04, 10.765], [1.206, 4.985, 0.173], [9.96, 0.085, 5.891], [11.022, 7.743, 7.297], [0.941, 7.721, 0.641], [6.35, 1.111, 8.738], [7.539, 11.316, 10.796], [5.112, 1.864, 4.945], [4.802, 5.341, 6.76], [9.588, 6.192, 5.323], [7.515, 3.762, 2.773], [5.879, 9.666, 4.271], [10.228, 5.899, 10.327], [5.215, 8.54, 10.48], [5.449, 4.928, 0.351], [2.696, 10.152, 1.078], [4.766, 2.596, 10.186], [4.758, 10.378, 9.141], [8.946, 3.335, 9.472], [4.354, 6.586, 9.13], [5.26, 4.378, 4.028], [5.752, 7.245, 4.419], [10.233, 4.109, 3.883], [9.835, 0.893, 10.367], [11.102, 10.256, 1.307], [5.485, 8.503, 7.152], [7.003, 6.635, 10.513], [6.927, 10.624, 6.435], [9.598, 10.576, 3.496], [7.374, 4.312, 5.58], [9.548, 7.875, 1.059], [8.597, 7.281, 8.857], [8.975, 0.774, 1.531], [6.535, 6.821, 1.873]], "Ta": [[0.949, 8.464, 8.355], [6.939, 3.959, 1.01], [8.709, 10.941, 7.053]]}}, "run_times": ["melt and quench on the learned potential PET-MAD-S 1.6 (with VASP's single points, to correct its pressure), 6 runs (99 to 100 atoms): 6,930 to 12,400 s each on 4 vCPUs (AMD EPYC).", "r²SCAN+rVV10 relaxation in VASP, 6 runs (99 to 100 atoms): 1,190 to 2,464 s each on 16 vCPUs (AMD EPYC).", "r²SCAN response to a field in VASP, 4 runs (99 to 100 atoms): 3,557 to 4,865 s each on 16 vCPUs (AMD EPYC).", "r²SCAN response to a field in VASP (again, by damped steps, as the Born charges had missed their sum rule), 3 runs (99 atoms): 5,579 to 6,567 s each on 16 vCPUs (AMD EPYC).", "r²SCAN+rVV10 force constants in VASP, 4 runs (99 to 100 atoms): 1,084 to 1,725 s each on 16 vCPUs (AMD EPYC, Intel Xeon).", "r²SCAN+rVV10 elastic constants in VASP, 5 runs (99 to 100 atoms): 2,176 to 3,135 s each on 16 vCPUs (AMD EPYC, Intel Xeon).", "HSE06 levels in VASP, 4 runs (99 to 100 atoms): 269 to 377 s each on 16 vCPUs (AMD EPYC, Intel Xeon).", "r²SCAN optical spectrum in VASP, 4 runs (99 to 100 atoms): 581 to 1,330 s each on 16 vCPUs (AMD EPYC, Intel Xeon).", "r²SCAN+rVV10 elastic constants in VASP, with no result: 2,170 s on 16 vCPUs (AMD EPYC)."]}